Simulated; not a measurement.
{"material": "amorphous SiO₂/largely crystalline HfO₂ with an oxide layer of 50% Cs and 50% Gd", "family": "dipole layers between amorphous silica and largely crystalline hafnia", "design": {"dopant": "Gd", "codopant": "Cs", "share": 50}, "added_cations_1e14_per_cm2": {"Cs": 3.63, "Gd": 3.63}, "method": "Learned potentials made this structure. NEP89 quenched the two films, and PET-MAD relaxed them, and then, with every mass set to 25 u, melted the middle of the stack at 5000 K, held it at 3200 K for 4.5 ps, cooled it to 1400 K in 9 ps and then to 100 K, and relaxed it. r²SCAN in VASP at 420 eV (PAW, Γ point, dipole correction) then relaxed it for up to 12 steps, towards 0.12 eV/Å. Atoms tagged 0 stayed where the potentials put them, and those tagged 2 moved as one body. A threshold shift is the vacuum step of a blank, which is the same stack with a layer of HfO₂, less this stack's. The learned potential is poor for open 4f shells, so it melted Y in place of Gd, and only the DFT relaxation tells the two apart. There Gd is trivalent, with its 4f electrons held in the core, so their levels are left out of the gap. Our DFT code has no PAW file of Eu, Gd or Yb with 4f in the core, so VASP calculated these cells. The undoped ones are our DFT code's.", "check_against_measurements": "This method missed its check: for six elements, differences between mean shifts were 0.32 V off, where 0.25 was allowed and predicting no change gives 0.44. That supports a large change's direction, and not its size. The other quantities are unchecked. No measured shift was compared for Cs. Measured with Gd alone, in other stacks: about −0.35 V from a cap of unknown dose, though +0.11 V without the gate's silicon overlayer (Caraveo-Frescas et al., Applied Physics Letters, 2012).", "limits": "There is no silicon channel, gate metal or fixed charge, and the layer was put at the interface by hand. The potentials have no explicit long-range electrostatics. PET-MAD's energies favour large dipoles more than r²SCAN's do, so it probably exaggerates differences between layers. The slab's free faces can set its gap. The melt's height is fixed by an assumed volume for each oxide, which the added thickness mostly repeats.", "note": "This is one small glass. Its step scatters from glass to glass by 0.6 to 1.2 V, depending on the layer, so only the mean of many is a prediction. A state's shares are of its weight inside VASP's PAW spheres, and another division would give other shares.", "zero_of_the_shifts": "The blank only adds HfO₂ to HfO₂, which should shift nothing, yet its vacuum step lies 0.26 ± 0.05 V from that of the stack with no layer, for an unknown cause. So the zero of these shifts is unsure by about that much, and those from the blank were mostly more negative than the measured ones.", "threshold_shift_of_all_cells_V": {"mean": -1.103, "standard_error": 0.09, "cells": 126, "mean_from_the_stack_with_no_layer": -0.842}, "r2SCAN": {"vacuum_step_hafnia_less_silica_eV": -0.383, "slab_gap_eV": 3.904, "highest_filled_state_shares": {"O": 0.93, "Si": 0.0, "Hf": 0.07, "Gd": 0.0, "Cs": 0.0}, "lowest_empty_state_shares": {"O": 0.31, "Si": 0.07, "Hf": 0.13, "Gd": 0.42, "Cs": 0.07}, "threshold_shift_V": -1.313, "largest_force_left_eV_per_angstrom": 0.083, "dopants": {"Cs": {"effective_coordination_number": 6.33, "oxygen_bond_angstrom": 3.15, "share_of_its_oxygens_on_Si": 0.57, "share_of_its_oxygens_on_Hf": 0.43}, "Gd": {"effective_coordination_number": 5.24, "oxygen_bond_angstrom": 2.265, "share_of_its_oxygens_on_Si": 0.16, "share_of_its_oxygens_on_Hf": 0.84}}, "Si_O_Si_bridges": 46, "oxygens_on_one_Si": 4, "O_O_bonds": 0}, "structure_from_the_learned_potentials": {"cell_angstrom": [10.5, 10.5, 30.0], "elements": "O O O O O Si Si O O O O O O O Si O O Si O O O Si Si Si Si O O Si O O O Si O Si O O O O O O O Si O O O Si O Si O O Si Si O O Si O Si O O Si Si O O O Si O Si O O Si O Si O O O O Hf Hf O Hf Hf O O O O O O O O Hf O O Hf Hf O Hf O Hf Hf O O O Hf O Hf Hf O Hf O Hf O O O O Hf O Hf Hf O Hf O Hf O Hf O O O O O O O O O O O O O O O Hf Hf Hf O O O Gd Cs Gd Cs Cs O O Gd O Cs Gd O O O O", "tags": "0001000011000001111000010111010011111001001001101011111011010011100111102112122122111112222121222111112112221121221212221112111222121122212121121111111111111111", "positions_angstrom": [[8.595, 2.858, 5.282], [7.49, 2.323, 7.592], [4.572, 2.184, 7.876], [3.723, 7.961, 10.19], [8.938, 7.068, 8.533], [7.246, 3.088, 6.183], [4.482, 1.883, 6.287], [7.182, 4.684, 6.466], [8.014, 3.189, 11.861], [4.662, 0.076, 9.588], [0.291, 10.341, 7.946], [3.583, 8.041, 5.83], [9.866, 8.601, 6.24], [5.073, 6.066, 6.394], [10.054, 2.414, 5.884], [10.198, 4.726, 11.614], [1.918, 6.508, 11.803], [4.806, 1.702, 9.457], [3.794, 2.448, 10.504], [5.875, 2.416, 5.603], [7.478, 7.368, 6.432], [3.532, 6.531, 6.434], [8.811, 2.454, 8.514], [4.686, 8.107, 13.134], [6.568, 6.095, 6.969], [8.952, 3.741, 9.439], [2.376, 10.052, 10.718], [3.89, 2.474, 12.185], [2.935, 6.519, 7.955], [3.413, 5.3, 10.107], [10.207, 0.818, 5.546], [3.209, 9.513, 6.418], [4.506, 6.666, 12.288], [8.962, 8.487, 11.271], [1.338, 0.078, 13.267], [3.776, 0.87, 12.578], [8.997, 1.15, 9.43], [2.65, 5.409, 5.62], [6.499, 6.269, 8.59], [6.302, 2.041, 10.093], [4.184, 0.282, 6.042], [2.167, 3.931, 6.161], [0.91, 5.754, 9.542], [8.343, 9.506, 8.059], [10.048, 2.59, 7.494], [7.706, 6.706, 9.571], [5.519, 2.795, 12.5], [9.527, 10.202, 8.956], [7.866, 5.576, 10.728], [0.786, 3.398, 5.458], [3.422, 6.624, 11.08], [2.613, 10.255, 12.355], [9.84, 9.46, 10.339], [7.2, 0.752, 12.323], [0.524, 6.052, 11.09], [2.064, 4.099, 7.796], [3.454, 9.473, 9.616], [3.244, 8.847, 12.94], [1.741, 9.798, 5.822], [8.784, 4.26, 10.934], [8.673, 8.107, 7.264], [3.147, 9.31, 8.02], [9.985, 7.237, 11.496], [5.878, 8.972, 12.465], [7.086, 9.843, 13.142], [3.262, 2.797, 5.757], [2.335, 5.307, 8.866], [7.606, 8.04, 10.484], [6.892, 9.956, 14.709], [6.752, 2.145, 11.664], [8.512, 9.054, 12.716], [0.245, 10.005, 6.356], [4.006, 2.714, 24.651], [7.927, 5.128, 19.956], [4.232, 1.014, 19.177], [1.564, 2.713, 24.712], [9.776, 0.972, 20.468], [2.714, 4.463, 24.286], [9.214, 7.962, 22.697], [3.272, 1.588, 20.743], [0.125, 6.212, 23.188], [9.254, 9.718, 24.648], [8.485, 2.643, 20.133], [4.731, 9.126, 18.341], [5.5, 4.667, 18.885], [0.001, 9.622, 21.082], [6.634, 1.957, 18.554], [9.254, 2.717, 24.65], [6.812, 2.715, 24.705], [2.712, 0.962, 24.285], [6.493, 0.965, 22.887], [7.794, 4.457, 17.124], [7.96, 4.464, 24.279], [3.657, 5.008, 19.595], [1.564, 9.711, 24.71], [0.127, 2.714, 23.182], [9.216, 0.971, 22.694], [1.589, 2.784, 18.045], [6.127, 0.047, 19.212], [9.625, 0.654, 18.518], [2.729, 6.805, 19.563], [0.17, 2.685, 21.178], [2.713, 7.961, 24.288], [5.212, 2.601, 21.084], [4.406, 8.04, 20.347], [5.375, 6.215, 23.177], [6.489, 4.465, 22.888], [7.96, 7.964, 24.28], [5.674, 6.564, 17.039], [9.734, 4.426, 20.529], [3.966, 0.965, 22.7], [9.348, 7.96, 19.421], [6.813, 6.215, 24.703], [4.006, 9.717, 24.657], [9.305, 9.257, 17.63], [3.964, 7.969, 22.701], [0.98, 7.979, 20.078], [7.963, 0.965, 24.277], [1.242, 0.964, 22.896], [0.128, 9.712, 23.181], [0.179, 6.206, 21.006], [7.191, 6.079, 18.096], [1.595, 1.21, 19.503], [5.376, 2.714, 23.179], [2.852, 4.256, 17.822], [8.196, 7.583, 16.961], [10.492, 3.868, 18.765], [1.24, 4.465, 22.9], [1.566, 6.212, 24.718], [4.009, 6.215, 24.654], [7.885, 10.298, 20.456], [6.814, 9.715, 24.705], [4.846, 6.195, 21.018], [0.886, 8.723, 18.215], [9.211, 4.47, 22.695], [3.962, 4.468, 22.698], [9.254, 6.214, 24.659], [6.599, 7.734, 19.716], [1.241, 7.959, 22.899], [6.596, 3.403, 19.934], [5.375, 9.715, 23.182], [8.085, 8.381, 20.815], [10.138, 9.97, 15.986], [6.491, 7.966, 22.889], [4.971, 7.746, 14.648], [0.881, 1.009, 15.233], [7.115, 5.403, 14.183], [6.148, 8.541, 16.396], [5.236, 2.006, 15.793], [3.264, 5.372, 15.187], [0.193, 2.65, 16.479], [5.342, 9.716, 21.05], [8.848, 2.689, 17.713], [2.643, 9.214, 20.361], [0.409, 7.818, 14.338], [2.661, 10.093, 18.274], [2.402, 1.209, 16.77], [2.724, 3.415, 20.297], [7.31, 9.977, 17.689], [2.998, 3.367, 13.105]]}, "structure_after_r2SCAN": {"cell_angstrom": [10.5, 10.5, 30.0], "elements": "O O O O O Si Si O O O O O O O Si O O Si O O O Si Si Si Si O O Si O O O Si O Si O O O O O O O Si O O O Si O Si O O Si Si O O Si O Si O O Si Si O O O Si O Si O O Si O Si O O O O Hf Hf O Hf Hf O O O O O O O O Hf O O Hf Hf O Hf O Hf Hf O O O Hf O Hf Hf O Hf O Hf O O O O Hf O Hf Hf O Hf O Hf O Hf O O O O O O O O O O O O O O O Hf Hf Hf O O O Gd Cs Gd Cs Cs O O Gd O Cs Gd O O O O", "tags": "0001000011000001111000010111010011111001001001101011111011010011100111102112122122111112222121222111112112221121221212221112111222121122212121121111111111111111", "positions_angstrom": [[8.595, 2.858, 5.282], [7.49, 2.323, 7.592], [4.572, 2.184, 7.876], [3.762, 7.951, 10.18], [8.938, 7.068, 8.533], [7.246, 3.088, 6.183], [4.482, 1.883, 6.287], [7.182, 4.684, 6.466], [7.962, 3.207, 11.842], [4.702, 0.057, 9.574], [0.291, 10.341, 7.946], [3.583, 8.041, 5.83], [9.866, 8.601, 6.24], [5.073, 6.066, 6.394], [10.054, 2.414, 5.884], [10.191, 4.708, 11.598], [1.913, 6.504, 11.782], [4.804, 1.688, 9.439], [3.758, 2.41, 10.461], [5.875, 2.416, 5.603], [7.478, 7.368, 6.432], [3.532, 6.531, 6.434], [8.811, 2.454, 8.514], [4.639, 8.174, 13.147], [6.568, 6.095, 6.969], [8.929, 3.748, 9.43], [2.354, 10.039, 10.593], [3.818, 2.457, 12.138], [2.935, 6.519, 7.955], [3.418, 5.306, 10.104], [10.207, 0.818, 5.546], [3.209, 9.513, 6.418], [4.493, 6.702, 12.317], [8.965, 8.479, 11.245], [1.151, -0.011, 12.999], [3.608, 0.876, 12.565], [8.998, 1.15, 9.425], [2.65, 5.409, 5.62], [6.499, 6.269, 8.59], [6.287, 2.08, 10.055], [4.184, 0.282, 6.042], [2.167, 3.931, 6.161], [0.904, 5.746, 9.525], [8.343, 9.506, 8.059], [10.048, 2.59, 7.494], [7.703, 6.71, 9.567], [5.451, 2.734, 12.474], [9.527, 10.202, 8.956], [7.86, 5.583, 10.721], [0.786, 3.398, 5.458], [3.429, 6.631, 11.088], [2.5, 10.222, 12.223], [9.848, 9.45, 10.324], [7.209, 0.746, 12.212], [0.522, 6.036, 11.076], [2.064, 4.099, 7.796], [3.494, 9.453, 9.591], [3.19, 8.862, 12.852], [1.741, 9.798, 5.822], [8.768, 4.259, 10.929], [8.673, 8.107, 7.264], [3.147, 9.31, 8.02], [9.967, 7.213, 11.448], [5.842, 9.016, 12.456], [7.094, 9.872, 13.078], [3.262, 2.797, 5.757], [2.335, 5.307, 8.866], [7.597, 8.052, 10.46], [7.001, 10.04, 14.641], [6.713, 2.152, 11.632], [8.486, 9.026, 12.678], [0.245, 10.005, 6.356], [4.589, 2.612, 24.354], [8.531, 5.036, 19.617], [4.788, 0.892, 18.949], [2.147, 2.611, 24.415], [10.324, 0.88, 20.241], [3.296, 4.36, 23.989], [9.797, 7.86, 22.4], [3.805, 1.492, 20.475], [0.708, 6.11, 22.89], [9.837, 9.615, 24.351], [9.046, 2.581, 19.955], [5.272, 9.019, 18.154], [6.077, 4.565, 18.62], [0.632, 9.577, 20.814], [7.192, 1.906, 18.386], [9.837, 2.614, 24.353], [7.395, 2.612, 24.408], [3.295, 0.86, 23.988], [7.076, 0.863, 22.59], [8.354, 4.416, 16.773], [8.542, 4.362, 23.982], [4.233, 4.906, 19.336], [2.147, 9.608, 24.414], [0.71, 2.612, 22.885], [9.799, 0.868, 22.397], [2.16, 2.712, 17.84], [6.698, 0.0, 19.006], [10.149, 0.591, 18.311], [3.298, 6.688, 19.307], [0.763, 2.589, 20.894], [3.296, 7.859, 23.991], [5.758, 2.522, 20.806], [4.943, 7.932, 20.087], [5.958, 6.112, 22.88], [7.072, 4.363, 22.591], [8.543, 7.861, 23.983], [6.242, 6.397, 16.669], [10.308, 4.326, 20.271], [4.549, 0.863, 22.403], [9.886, 7.899, 19.262], [7.396, 6.113, 24.406], [4.589, 9.615, 24.36], [9.819, 9.201, 17.484], [4.547, 7.866, 22.404], [1.52, 7.889, 19.859], [8.546, 0.863, 23.98], [1.824, 0.861, 22.599], [0.711, 9.61, 22.884], [0.764, 6.094, 20.735], [7.746, 5.988, 17.792], [2.164, 1.104, 19.239], [5.958, 2.612, 22.882], [3.449, 4.158, 17.554], [8.728, 7.541, 16.768], [11.06, 3.805, 18.513], [1.822, 4.363, 22.603], [2.149, 6.11, 24.421], [4.592, 6.112, 24.357], [8.445, 10.182, 20.211], [7.397, 9.613, 24.408], [5.429, 6.09, 20.734], [1.404, 8.593, 18.0], [9.794, 4.368, 22.398], [4.545, 4.366, 22.401], [9.837, 6.111, 24.362], [7.146, 7.581, 19.398], [1.824, 7.856, 22.602], [7.176, 3.36, 19.734], [5.958, 9.613, 22.885], [8.532, 8.258, 20.579], [10.661, 9.949, 15.868], [7.074, 7.863, 22.592], [4.901, 7.899, 14.682], [1.372, 1.007, 14.992], [7.114, 5.487, 13.995], [6.513, 8.504, 16.272], [5.641, 2.449, 15.965], [3.162, 5.408, 15.02], [0.748, 2.642, 16.255], [5.968, 9.561, 20.784], [9.396, 2.648, 17.459], [3.209, 9.09, 20.111], [0.304, 7.69, 14.313], [3.186, 9.974, 17.977], [2.936, 1.196, 16.557], [3.264, 3.306, 19.957], [7.833, 9.907, 17.504], [2.901, 3.402, 12.977]]}, "run_times": ["melt and quench of 2 cells with the learned potential PET-MAD, 64 runs (160 atoms): 2,176 to 5,678 s each on 4 vCPUs (AMD EPYC, Intel Xeon).", "r²SCAN relaxation in VASP, 126 runs (160 atoms): 1,190 to 7,216 s each on 16 vCPUs (AMD EPYC, Intel Xeon).", "HSE06 single point in VASP, 4 runs (160 atoms): 1,273 to 1,780 s each on 16 vCPUs (AMD EPYC, Intel Xeon)."]}